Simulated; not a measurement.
{"formula": "Sc6PdTe2", "space_group": "P-62m", "property": "electric field gradients and quadrupole couplings", "method": {"name": "r²SCAN", "program": "our DFT code", "known_error": "In our tests on 74 crystals, none a known magnet or with a U, 83 quadrupole couplings lay typically 10% from the measured ones, but small ones can be far off, and in four salts with nearly degenerate d orbitals Fe's Mössbauer splittings were mostly 1.6 to 3 times too large."}, "notes": ["The gradients are for atoms at rest. Vzz is the tensor's principal value of largest size. A coupling is the size of eQVzz/h, for the isotope's tabulated quadrupole moment Q (Stone, IAEA, INDC(NDS)-0833, 2021). A site's number counts its element's sites in the structure's order.", "Spin–orbit coupling is left out, which can move the gradients at and beside Te. In our tests it moved some heavy elements' by next to nothing, and Bi's in Bi₂Se₃ by over half.", "The gradient at Pd is what is left of large parts that cancel. In our repeats of gradients over 0.3 × 10²¹ V/m² that passed our other checks, our DFT code's and VASP's sizes differed by over a quarter at 3 of 36 sites of Pd and 12 of 55 of Pt.", "The gradients are those of the magnetic state, whose order, uneven filling of the orbitals or slight distortion can give a site a gradient or an asymmetry that the structure's symmetry forbids. Where it makes a site's atoms differ, the largest is given. An NQR line leaves out the hyperfine field of that order, which would split it."], "caution": "Some of these results are doubtful; see the notes after them.", "values": {"sites": {"Sc1": {"Vzz_1e21_V_per_m2": -2.68, "asymmetry": 0.61, "Vzz_axis": "at right angles to c (towards a neighbouring Pd)", "isotope": "45Sc", "quadrupole_coupling_size_MHz": 14.3, "highest_NQR_line_MHz": 2.94}, "Sc2": {"Vzz_1e21_V_per_m2": -1.99, "asymmetry": 0.48, "Vzz_axis": "along c", "isotope": "45Sc", "quadrupole_coupling_size_MHz": 10.6, "highest_NQR_line_MHz": 2.21}, "Pd": {"Vzz_1e21_V_per_m2": 14.9, "asymmetry": 0.0, "isotope": "105Pd", "quadrupole_coupling_size_MHz": 238, "highest_NQR_line_MHz": 71.3}, "Te": {"Vzz_1e21_V_per_m2": -8.95, "asymmetry": 0.0}}}, "structure": {"cell": {"a": 7.817, "c": 3.781}, "sites": [["Sc", "3f", 0.3949, 0, 0], ["Sc", "3g", 0.7531, 0, 0.5], ["Pd", "1a", 0, 0, 0], ["Te", "2d", "1/3", "2/3", 0.5]], "relaxed_in": "r²SCAN", "starting_structure": "a calculated one from the Alexandria database"}, "ground_state": {"method": "r²SCAN", "program": "our DFT code", "energy_above_hull_meV_per_atom": 7, "magnetic_order": "ferromagnetic", "kind_of_order_is_decided_in_this_method": false}, "notes_on_the_results": {"notes": ["At Pd and Te, a coarser mesh of k-points may change the gradient by up to a quarter, or by 0.04 × 10²¹ V/m² where it is small.", "The remaining notes are on the crystal's structure and ground state.", "DFT often gives a metal weak moments that the real one lacks, so this one's may not be real."]}, "run_times": {"this_property": ["Our DFT code, r²SCAN single point with electric field gradients, 2 runs (9 atoms, spin-polarised): 1.9 min (1,088 k-points) and 2.0 min (2,662 k-points) on 16 vCPUs (AMD EPYC)."]}}